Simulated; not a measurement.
{"formula": "NaLi2(CO3)2", "space_group": "P-1", "property": "a calculation that gave no result", "of": {"calculation": "magnetocrystalline anisotropy", "settings": {"functional": "r2SCAN", "self-consistent": false}}, "method": {"name": "magnetocrystalline anisotropy, for the crystal as relaxed in r²SCAN", "program": "dft"}, "notes": ["The remaining notes are on the crystal's structure and ground state.", "r²SCAN can give a metal moments that are too large, or that the real one lacks, and can choose the wrong order."], "caution": "The crystal's structure or ground state is in some doubt; see the notes after the results.", "structure": {"cell": {"a": 4.875, "b": 4.918, "c": 6.038, "alpha": 77.99, "beta": 73.35, "gamma": 61.12}, "sites": [["Na", "1a", 0, 0, 0], ["Li", "2i", 0.2389, 0.2959, 0.3575], ["C", "2i", 0.4133, 0.3415, 0.74], ["O", "2i", 0.1658, 0.3493, 0.6959], ["O", "2i", 0.3404, 0.9167, 0.2439], ["O", "2i", 0.4074, 0.5943, 0.7669]], "relaxed_in": "r²SCAN", "starting_structure": "a calculated one from the Alexandria database"}, "ground_state": {"method": "r²SCAN", "program": "dft", "energy_above_hull_meV_per_atom": 74, "magnetic_order": "ferromagnetic", "kind_of_order_is_decided_in_this_method": false}, "notes_on_the_results": {"notes": ["The anisotropy is not settled, since the spins' response to spin–orbit coupling could not be solved.", "The remaining notes are on the crystal's structure and ground state.", "The magnetic order is undecided, since a rougher run with opposed spins, which are slight within the atomic spheres, ended near or below parallel spins and wasn't followed up.", "The ground state's Fermi level lies about 0.2 eV below a gap of about 5.8 eV, with 1 hole between them for every 11 atoms. The crystal's carriers and moments are those of holes in its anions' p bands. A functional without exact exchange spreads such holes too far, and so can a hybrid on the same symmetric structure. A real crystal would probably trap them, on single anions or in bonds between two, and not be a magnetic metal."]}, "run_times": {"this_calculation": ["r²SCAN single point with force-theorem magnetic anisotropy, stopped by an error (11 atoms, 384 k-points, spin-polarised): 30 s on 16 vCPUs (AMD EPYC)."]}}